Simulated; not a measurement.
{"formula": "Y6RuO12", "space_group": "R-3", "property": "surface energy and work function", "of": {"face": "(2 1 -3 4)", "termination": "O (out of Y2RuO6), with 2 O at 1.47 Å, Y2O at 1.61 Å, Y2RuO5 (out of Y2RuO6) at 1.83 Å and Y2O at 2.05 Å beneath it as cut"}, "method": {"name": "r²SCAN on a slab", "program": "dft"}, "notes": ["The cut isn't flat, but goes round some atoms.", "The cut breaks 20.8 Y–O (2.18 to 2.70 Å) bonds per nm², for the two new faces together.", "The slab is bare and stoichiometric. A learned potential (PET-OMat) chose its cut and starting positions, from which r²SCAN relaxed it.", "The remaining notes are on the crystal's structure and ground state.", "r²SCAN can choose the wrong magnetic order, or give one to a crystal that really has none."], "caution": "Some of these results are doubtful; see the notes after them.", "structure": {"cell": {"a": 9.736, "c": 9.324}, "sites": [["Y", "18f", 0.0433, 0.2555, 0.6446], ["Ru", "3a", 0, 0, 0], ["O", "18f", 0.0328, 0.2241, 0.401], ["O", "18f", 0.0406, 0.1848, 0.889]], "relaxed_in": "r²SCAN", "starting_structure": "a calculated one from the Alexandria database", "slab": {"atoms": 114, "thickness_A": 11.3, "surface_cell": {"a": 6.41, "b": 21.14, "gamma": 94.9}}}, "values": {"surface_energy_J_per_m2": null, "work_function_eV": null}, "ground_state": {"method": "r²SCAN", "program": "dft", "energy_above_hull_meV_per_atom": 14, "magnetic_order": "ferromagnetic", "kind_of_order_is_decided_in_this_method": false}, "notes_on_the_results": {"notes": ["The slab, or the cell that it's set against, may not have kept the crystal's state of spins and orbitals. More than 3.5 Å below the face, neighbouring atoms move 0.5 Å against each other as the slab relaxes, so it may no longer be a piece of this crystal. So its figures are unreliable, and none is given as a value.", "The remaining notes are on the crystal's structure and ground state.", "The magnetic order is undecided, since the lowest states are too close to rank with confidence.", "A distortion to a lower symmetry strains the crystal by up to 0.7% and shifts atoms by up to 0.04 Å, which is averaged out in the structure that is given.", "Without a U, the gap in r²SCAN of a compound with moments on an open d shell can be several times too narrow.", "The ground state leaves out spin–orbit coupling, which is strong on Ru, and can change or remove the moments, and with them the order and any gap."], "on_the_method": {"known_error": "None applies, since it gives no value."}}, "run_times": {"this_property": ["The learned potential PET-OMat, first guess at the structure, which DFT may not use (19 atoms): 12 s on 4 vCPUs (Intel Xeon).", "The learned potential PET-OMat, screening and relaxations of candidate slabs, 5 runs: from 7 s (at most 96 atoms) to 5.0 min (at most 96 atoms, 13 faces) on 16 vCPUs (AMD EPYC), summing to 11 min.", "r²SCAN relaxation in a fixed cell, 4 runs (spin-polarised, cell with vacuum): from 3.1 min (38 atoms, 36 k-points, 11 steps) to 11 min (114 atoms, 12 k-points, 11 steps) on 16 vCPUs (AMD EPYC), summing to 27 min.", "r²SCAN single point, 7 runs (spin-polarised): from 89 s (19 atoms, 756 k-points) to 8.1 min (114 atoms, 27 k-points, cell with vacuum) on 16 vCPUs (AMD EPYC), summing to 29 min.", "r²SCAN single point with band energies, 2 runs (spin-polarised, cell with vacuum): 3.0 min (38 atoms, 81 k-points, bands at 20 k-points) and 7.0 min (76 atoms, 36 k-points, bands at 14 k-points) on 16 vCPUs (AMD EPYC).", "Together these used 20 vCPU-hours.", "These runs were for 4 cuts of its faces together."]}}